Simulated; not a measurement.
{"formula": "Zn2SiO4", "space_group": "R-3", "property": "an error bar on a formation energy", "method": {"name": "BEEF-vdW's ensemble, starting from the crystal as relaxed in r²SCAN", "program": "VASP 6.6.1", "settings": {"compare": "elements"}, "run_in": "BEEF-vdW", "as_run": ["Energies in BEEF-vdW, by VASP. Each spread is one standard deviation over its ensemble of functionals, with the structures and densities held.", "The crystal was relaxed again in BEEF-vdW, and its volume grew by 4.8%."], "by_quantity": ["formation energy: BEEF-vdW, with its ensemble's spread"], "in_general": "The crystal, its elements and competing phases are relaxed in BEEF-vdW, which has an ensemble of variants (Wellendorff et al., 2012). All variants are GGAs with the same dispersion, so their spread misses shared errors. Of our 124 nonmagnetic compounds, 65% had a measured enthalpy within one spread. BEEF-vdW's formation enthalpies averaged 0.18 eV per atom too shallow for insulators, 0.12 for carbides, nitrides and borides, and about right for intermetallics. VASP gives the energies, their parts, forces and stresses, and ASE makes the ensemble's members from the parts. Our own scripts step the structures to their minima, take differences between phases, and work out the members' spread and shares."}, "notes": ["Energies in BEEF-vdW, by VASP. Each spread is one standard deviation over its ensemble of functionals, with the structures and densities held.", "It wasn't set against any competing phase."], "structure": {"cell": {"a": 13.942, "c": 9.289}, "sites": [["Zn", "18f", 0.0171, 0.2094, 0.0844], ["Zn", "18f", 0.0222, 0.2145, 0.4183], ["Si", "18f", 0.0155, 0.2114, 0.7504], ["O", "18f", 0.0036, 0.3219, 0.7488], ["O", "18f", 0.077, 0.2057, 0.8965], ["O", "18f", 0.082, 0.2079, 0.6068], ["O", "18f", 0.105, 0.2156, 0.25]], "relaxed_in": "r²SCAN", "starting_structure": "a measured one from the Crystallography Open Database"}, "values": {"formation_energy_in_BEEF-vdW_in_eV_per_atom": -2.056, "spread_of_the_formation_energy_over_BEEF-vdW's_ensemble_in_eV_per_atom": 0.218}, "notes_on_the_results": {"notes": ["The crystal was relaxed again in BEEF-vdW, and its volume grew by 4.8%.", "Formation energy: −2.056 eV per atom, with a spread of 0.218, from hcp Zn (space group P6_3/mmc), Si (space group Fd-3m) and O₂ molecules."], "on_the_method": {"uncertainty_of_the_calculation": {"formation energy": "0.22 eV per atom"}}}, "run_times": {"this_calculation": ["VASP, BEEF-vdW single point, 2 runs (42 atoms): 2.9 min (3×3×3 k-mesh, light settings) and 3.2 min (54 k-points) on 32 vCPUs.", "The learned potential PET-OMat, finite-difference Hessian to precondition DFT's relaxation (42 atoms): 15 s on 4 vCPUs (AMD EPYC).", "VASP, BEEF-vdW relaxation (42 atoms, 3×3×3 k-mesh, 8 steps): 18 min on 32 vCPUs (AMD EPYC).", "VASP, BEEF-vdW single point with its error ensemble (42 atoms, 54 k-points): 5.0 min on 32 vCPUs (AMD EPYC).", "VASP, BEEF-vdW single point with its error ensemble, 3 runs (2 atoms): from 25 s (8×8×8 k-mesh) to 4.4 min (1 k-point, spin-polarised) on 16 vCPUs, summing to 5.3 min.", "Together these used 17 vCPU-hours."]}}